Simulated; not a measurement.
{"formula": "LaB3O6", "space_group": "C2/c", "property": "electric field gradients and quadrupole couplings", "method": {"name": "r²SCAN", "program": "dft", "known_error": "In our tests on 74 crystals, 83 quadrupole couplings of various elements lay typically 10% from the measured ones, and within 25% four times in five, though small ones can be far off."}, "notes": ["The gradients are for atoms at rest. Vzz is the tensor's principal value of largest size. A coupling is the size of eQVzz/h, for the isotope's tabulated quadrupole moment Q (Stone, IAEA, INDC(NDS)-0833, 2021). A site's number counts its element's sites in the structure's order.", "The remaining notes are on the crystal's structure and ground state.", "The gap in r²SCAN is typically 20 to 30% too narrow, by our tests."], "caution": "Some of these results are doubtful; see the notes after them.", "structure": {"cell": {"a": 9.943, "b": 8.177, "c": 6.514, "beta": 127.08}, "sites": [["La", "4e", 0, 0.1993, 0.25], ["B", "4e", 0, 0.7783, 0.25], ["B", "8f", 0.2264, 0.4304, 0.08], ["O", "8f", 0.1028, 0.3124, 0.9893], ["O", "8f", 0.1062, 0.1142, 0.7164], ["O", "8f", 0.2012, 0.4161, 0.496]], "relaxed_in": "r²SCAN", "starting_structure": "a measured one from the Crystallography Open Database"}, "values": {"sites": {"La": {"Vzz_1e21_V_per_m2": -11.4, "asymmetry": 0.69, "isotope": "139La", "quadrupole_coupling_size_MHz": 56.8, "highest_NQR_line_MHz": 11.6}, "B1": {"Vzz_1e21_V_per_m2": -0.187, "asymmetry": 0.89, "Vzz_axis": "at 41° to its shortest bond (to O)", "isotope": "11B", "quadrupole_coupling_size_MHz": 0.184, "highest_NQR_line_MHz": 0.103}, "B2": {"Vzz_1e21_V_per_m2": 2.79, "asymmetry": 0.39, "Vzz_axis": "at 87° to its shortest bond (to O)", "isotope": "11B", "quadrupole_coupling_size_MHz": 2.74, "highest_NQR_line_MHz": 1.4}, "O1": {"Vzz_1e21_V_per_m2": 9.79, "asymmetry": 0.92, "isotope": "17O", "quadrupole_coupling_size_MHz": 6.06, "highest_NQR_line_MHz": 1.62}, "O2": {"Vzz_1e21_V_per_m2": 8.72, "asymmetry": 0.89, "isotope": "17O", "quadrupole_coupling_size_MHz": 5.4, "highest_NQR_line_MHz": 1.45}, "O3": {"Vzz_1e21_V_per_m2": -5.76, "asymmetry": 0.45, "isotope": "17O", "quadrupole_coupling_size_MHz": 3.56, "highest_NQR_line_MHz": 1.03}}}, "ground_state": {"method": "r²SCAN", "program": "dft", "energy_above_hull_meV_per_atom": 7, "magnetic_order": "none"}, "notes_on_the_results": {"notes": ["By Löwdin's projections, B1's p orbital along the axis of Vzz holds 0.59 electrons, and the two across it 0.58 each on average; B2's p orbital along the axis of Vzz holds 0.48 electrons, and the two across it 0.63 each on average. These counts move charge from anions to cations, so they compare only between sites with like neighbours, and to about 0.03 electron. So small an imbalance says little about the gradient.", "Where the asymmetry is near 1, Vzz's sign and axis say little."]}, "run_times": {"this_property": ["r²SCAN single point with electric field gradients (20 atoms, 192 k-points): 6 s on 16 vCPUs (AMD EPYC).", "r²SCAN single point (20 atoms, 192 k-points): 9 s on 16 vCPUs (Intel Xeon).", "Together these used 4.0 vCPU-minutes."]}}